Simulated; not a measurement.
{"formula": "LaCoCuAl5", "space_group": "Imm2", "property": "Bader charges", "method": {"name": "r²SCAN, with Bader's analysis of the density", "program": "our DFT code", "known_error": "In our tests on over 100 crystals, our DFT code's and VASP's mean charges of an element differed by 0.01 e in the median, and by about 0.3 e at most, in perchlorates, where our DFT code's match a calculation with all the electrons."}, "notes": ["Sites are numbered by element in the order of the structure's list, and are given only where an element's atoms differ by 0.05 e or more.", "A Bader charge is not an oxidation state: in a salt it's usually smaller, and in an alloy it also counts how the atoms share the space.", "Our own script averages the atoms' charges, and gives any maximum of the density on a bond between two like atoms of a non-metal or metalloid to those atoms.", "Electrons between the atoms, as in an electride, count as an atom's unless the density has a maximum there.", "The remaining notes are on the crystal's structure and ground state.", "r²SCAN puts the magnetic metals Cr, Fe and Co too low in energy beside many of their compounds, so one that has been made can seem unstable, most of all where that element is among its competing phases."], "structure": {"cell": {"a": 4.016, "b": 7.067, "c": 9.709}, "sites": [["La", "2a", 0, 0, 0], ["Co", "2b", 0, 0.5, 0.234], ["Cu", "2b", 0, 0.5, 0.7595], ["Al", "2b", 0, 0.5, 0.0017], ["Al", "4d", 0, 0.182, 0.6622], ["Al", "4d", 0, 0.1951, 0.3423]], "relaxed_in": "r²SCAN", "starting_structure": "a calculated one from the Open Quantum Materials Database"}, "values": {"mean_charges_e": {"La": 1.44, "Co": -3.92, "Cu": -2.91, "Al": 1.08}, "charges_of_unlike_sites_e": {"Al1": 1.21, "Al2": 1.19, "Al3": 0.9}, "mean_basin_volumes_Å3": {"La": 22.6, "Co": 29.9, "Cu": 26.7, "Al": 11.7}}, "ground_state": {"method": "r²SCAN", "program": "our DFT code", "energy_above_hull_meV_per_atom": 24, "magnetic_order": "none"}, "run_times": {"this_property": ["Our DFT code, r²SCAN single point with Bader charges (8 atoms, 640 k-points): 35 s on 4 vCPUs (AMD EPYC)."]}}